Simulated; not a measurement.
{"material": "amorphous Si₅₄Al₄₆ oxynitride with 41% N", "family": "silicate glasses and oxynitrides", "design": {"base": "Si", "second": "Al", "second_percent": 46, "third": null, "third_percent": 0, "fourth": null, "fourth_percent": 0, "nitrogen": 41}, "nominal_atomic_percent": {"Al": 18.63, "N": 24.39, "O": 35.1, "Si": 21.87}, "method": "One cell of this glass, which learned potentials quenched from the melt and DFT then relaxed. One cell's values scatter about the glass's. Springs kept the hot anions from pairing. So fast a quench leaves more disorder than a real glass has, and the composition may really crystallise or unmix. VASP then calculated the cells in r²SCAN+rVV10 at one k-point, without spin. A cell counts as relaxed if no force is over 0.15 eV/Å. A learned potential proposes how the ions follow a strain or a field, and directions in which it slides are pinned. That can leave one cell's modulus a fifth too high. The moduli are Voigt's averages, an upper bound. Neighbours are counted within 1.32 times the cation's usual distance to its three nearest anions, and their means are over the cations. The mean bond length averages each kind of bond's median. The formation energy is from the elements' crystals and molecules, whose runs had their own cutoff and k-meshes, with no correction. The electrons' responses are plain r²SCAN's. The spectrum is of independent electrons on a finer mesh, with the empty bands raised by HSE06's shift. Tauc's line is fitted where α is 30,000 to 200,000 per cm, and no gap is given where it ends well below the cells' lowest transitions. The index is at 633 nm, from ε∞ in a finite field, with that spectrum's dispersion.", "check_against_measurements": {"summary": "Against measurements on dense films and bulk glasses of oxides and oxynitrides, this method's mean error, and its root-mean-square error in a change, were: density 1% low and 5% (45 cases); Young's modulus 18% low and 21% (29 cases); index 1% high and 3% (34 cases); dielectric constant κ 3% low and 37% (76 cases); Tauc gap 13% low and 23% (31 cases, and 1 with no value). Over amorphous materials of all sorts, they were 1% high and 2% for 50 bond lengths, and 1% high and 13% for 53 coordination numbers. No formation energy or thermal conductivity was compared.", "properties": {"density": {"bar": "met", "least_change_taken_as_resolved": "12%"}, "Young's modulus": {"bar": "missed, with an error in a change of 21% (23% among films), against a bar of 11% and 64% for predicting no change", "least_change_taken_as_resolved": "26%"}, "refractive index": {"bar": "missed, with an error in a change of 4.1% among films, against a bar of 3.5% and 19% for predicting no change", "least_change_taken_as_resolved": "7%"}, "dielectric constant κ": {"bar": "missed, with an error in a change of 37% (45% among films), against a bar of 15% and 90% for predicting no change", "least_change_taken_as_resolved": "45%"}, "Tauc gap": {"bar": "missed, with an error in a change of 23%, against a bar of 9% and 39% for predicting no change", "least_change_taken_as_resolved": "26%"}, "mean bond length": {"bar": "missed, with an error in a change of 2.7% among films, against a bar of 2% and 22% for predicting no change", "least_change_taken_as_resolved": "4%"}, "mean coordination number": {"bar": "missed, with an error in a change of 13% (15% among films), against a bar of 10% and 69% for predicting no change", "least_change_taken_as_resolved": "17%"}}}, "atoms_in_the_cell": {"Al": 18, "N": 24, "O": 35, "Si": 22}, "density_g_per_cm3": 2.961, "youngs_modulus_gpa": 176.138, "mean_coordination": 4.125, "mean_bond_length_angstrom": 1.755, "formation_energy_ev_per_atom": -2.219, "static_dielectric_constant": 7.688, "refractive_index": 1.799, "tauc_gap_ev": 4.603, "bulk_modulus_gpa": 119.118, "shear_modulus_gpa": 70.256, "electronic_dielectric_constant": 3.168, "hse06_gap_between_levels_at_gamma_ev": 3.942, "failures": [], "structure_from_the_learned_potential": {"cubic_cell_side_angstrom": 10.406, "positions_angstrom": {"Al": [[0.179, 4.821, 1.297], [8.905, 8.712, 2.387], [5.727, 5.133, 0.555], [9.605, 8.233, 6.113], [7.329, 0.154, 3.656], [7.899, 5.93, 3.042], [5.386, 6.569, 3.336], [0.345, 6.497, 3.836], [2.454, 2.395, 1.649], [2.859, 5.229, 2.457], [4.126, 5.634, 5.678], [3.487, 9.24, 0.206], [1.582, 7.795, 1.384], [9.079, 3.547, 4.724], [6.341, 8.161, 1.278], [4.0, 9.213, 3.133], [6.672, 9.644, 6.724], [5.998, 5.803, 8.29]], "N": [[1.309, 6.311, 2.321], [1.198, 5.138, 10.137], [4.921, 9.924, 7.759], [5.311, 6.56, 6.75], [1.588, 3.792, 2.417], [7.737, 8.208, 6.317], [6.539, 6.504, 9.935], [0.292, 4.725, 4.77], [2.68, 9.273, 1.86], [10.26, 2.175, 4.414], [6.768, 6.253, 4.465], [10.18, 10.043, 5.989], [7.042, 1.765, 2.7], [1.9, 0.645, 7.756], [1.089, 1.186, 1.508], [3.981, 3.929, 6.38], [6.955, 0.503, 5.45], [1.411, 4.177, 7.462], [10.127, 6.483, 6.751], [9.418, 3.141, 1.186], [2.4, 6.244, 5.888], [3.531, 2.743, 8.751], [0.949, 2.452, 9.699], [3.861, 5.311, 0.905]], "O": [[3.519, 8.251, 4.466], [5.261, 2.506, 4.583], [6.5, 6.26, 1.97], [9.483, 1.278, 7.999], [7.156, 9.094, 2.676], [2.607, 7.577, 10.28], [3.722, 0.992, 5.925], [7.733, 3.201, 5.698], [5.922, 2.246, 7.269], [5.005, 0.213, 3.306], [8.318, 4.196, 3.238], [1.315, 10.372, 3.842], [9.145, 10.203, 3.528], [8.13, 8.196, 0.751], [3.069, 0.447, 10.054], [6.658, 3.808, 1.175], [9.151, 0.665, 0.13], [3.454, 5.511, 8.622], [8.979, 5.801, 1.148], [2.521, 2.73, 4.517], [9.169, 7.171, 3.366], [5.326, 9.317, 0.07], [4.88, 7.952, 2.311], [0.772, 7.916, 4.835], [9.462, 4.367, 8.546], [4.051, 5.51, 3.801], [7.338, 10.069, 8.682], [5.724, 1.459, 9.699], [5.742, 4.179, 9.084], [4.125, 2.318, 2.081], [7.584, 5.67, 7.276], [10.043, 9.448, 8.55], [9.117, 6.884, 9.133], [0.203, 8.948, 1.724], [2.567, 8.912, 6.674]], "Si": [[5.731, 10.321, 9.187], [7.867, 3.119, 1.95], [6.847, 6.764, 6.046], [1.093, 3.292, 4.0], [8.18, 6.716, 0.017], [10.306, 0.467, 4.528], [6.613, 2.089, 5.813], [2.333, 1.559, 9.113], [2.324, 7.868, 5.468], [2.788, 5.826, 10.096], [0.982, 5.413, 6.297], [3.348, 10.282, 7.052], [0.599, 4.029, 8.971], [8.904, 0.134, 9.034], [1.28, 10.144, 2.242], [5.272, 2.677, 8.704], [3.797, 2.54, 5.457], [5.353, 1.762, 2.962], [0.265, 0.204, 7.471], [3.091, 4.117, 7.788], [9.096, 5.839, 7.911], [10.257, 1.854, 0.543]]}}, "structure_relaxed_by_dft": {"cubic_cell_side_angstrom": 10.389, "positions_angstrom": {"Al": [[0.176, 4.809, 1.294], [8.886, 8.707, 2.383], [5.711, 5.131, 0.551], [9.597, 8.207, 6.088], [7.324, 0.158, 3.66], [7.892, 5.915, 3.022], [5.382, 6.556, 3.328], [0.336, 6.493, 3.823], [2.464, 2.385, 1.69], [2.856, 5.221, 2.454], [4.123, 5.625, 5.666], [3.477, 9.205, 0.189], [1.568, 7.781, 1.376], [9.065, 3.544, 4.722], [6.326, 8.155, 1.282], [3.986, 9.2, 3.13], [6.66, 9.612, 6.713], [5.961, 5.805, 8.276]], "N": [[1.307, 6.298, 2.314], [1.191, 5.127, 10.107], [4.92, 9.897, 7.745], [5.293, 6.568, 6.734], [1.584, 3.787, 2.417], [7.733, 8.189, 6.299], [6.513, 6.509, 9.911], [0.292, 4.725, 4.754], [2.673, 9.253, 1.844], [10.251, 2.174, 4.416], [6.759, 6.219, 4.457], [10.167, 10.017, 5.978], [7.042, 1.763, 2.691], [1.891, 0.664, 7.723], [1.105, 1.183, 1.484], [3.987, 3.922, 6.374], [6.944, 0.495, 5.446], [1.408, 4.166, 7.443], [10.101, 6.463, 6.743], [9.405, 3.142, 1.172], [2.396, 6.229, 5.883], [3.528, 2.735, 8.742], [0.932, 2.439, 9.663], [3.852, 5.305, 0.9]], "O": [[3.506, 8.242, 4.464], [5.265, 2.505, 4.578], [6.495, 6.261, 1.96], [9.447, 1.272, 7.982], [7.138, 9.09, 2.678], [2.595, 7.563, 10.253], [3.725, 0.983, 5.909], [7.722, 3.204, 5.701], [5.915, 2.239, 7.271], [4.98, 0.223, 3.285], [8.317, 4.188, 3.229], [1.322, 10.357, 3.831], [9.137, 10.193, 3.516], [8.114, 8.19, 0.755], [3.068, 0.413, 10.001], [6.65, 3.814, 1.17], [9.129, 0.66, 0.145], [3.457, 5.507, 8.604], [8.956, 5.792, 1.156], [2.526, 2.726, 4.508], [9.145, 7.168, 3.358], [5.313, 9.292, 0.074], [4.868, 7.938, 2.314], [0.763, 7.898, 4.837], [9.431, 4.351, 8.528], [4.045, 5.498, 3.795], [7.327, 10.037, 8.676], [5.726, 1.452, 9.699], [5.733, 4.178, 9.076], [4.143, 2.353, 2.072], [7.552, 5.663, 7.271], [10.042, 9.432, 8.554], [9.097, 6.866, 9.126], [0.196, 8.933, 1.715], [2.558, 8.891, 6.681]], "Si": [[5.721, 10.298, 9.178], [7.86, 3.116, 1.939], [6.831, 6.755, 6.03], [1.094, 3.292, 3.995], [8.152, 6.706, 0.02], [10.296, 0.467, 4.526], [6.613, 2.079, 5.818], [2.324, 1.555, 9.095], [2.318, 7.851, 5.473], [2.777, 5.811, 10.076], [0.979, 5.401, 6.286], [3.342, 10.264, 7.047], [0.589, 4.013, 8.948], [8.89, 0.127, 9.031], [1.279, 10.128, 2.23], [5.265, 2.671, 8.704], [3.802, 2.535, 5.452], [5.358, 1.769, 2.955], [0.262, 0.204, 7.454], [3.088, 4.108, 7.774], [9.066, 5.826, 7.899], [10.246, 1.852, 0.534]]}}, "run_times": ["melt and quench on the learned potential PET-MAD-S 1.6 (with VASP's single points, to correct its pressure), 6 runs (99 to 101 atoms): 5,293 to 6,398 s each on 4 vCPUs (AMD EPYC).", "r²SCAN+rVV10 relaxation in VASP, 6 runs (99 to 101 atoms): 168 to 325 s each on 16 vCPUs (AMD EPYC, Intel Xeon).", "r²SCAN response to a field in VASP, 4 runs (99 to 101 atoms): 525 to 1,270 s each on 16 vCPUs (AMD EPYC, Intel Xeon).", "r²SCAN+rVV10 force constants in VASP, 4 runs (99 to 101 atoms): 338 to 796 s each on 16 vCPUs (AMD EPYC).", "r²SCAN+rVV10 elastic constants in VASP, 6 runs (99 to 101 atoms): 579 to 731 s each on 16 vCPUs (AMD EPYC, Intel Xeon).", "HSE06 levels in VASP, 4 runs (99 to 101 atoms): 78 to 301 s each on 16 vCPUs (AMD EPYC, Intel Xeon).", "r²SCAN optical spectrum in VASP, 4 runs (99 to 101 atoms): 279 to 508 s each on 16 vCPUs (AMD EPYC, Intel Xeon)."]}